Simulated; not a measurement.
{"formula": "Ba3In2P4", "space_group": "C2/c", "property": "point defect", "of": {"defect": "Sn on In's site"}, "method": {"name": "DD-RSH-CAM supercell at one k-point, with the atoms held where r²SCAN+rVV10 left them after a search in PBEsol, and corrected for its size", "program": "VASP 6.6.1, with our DFT code for the band gap and the permittivities, and pydefect 0.10.1 for the correction", "known_error": "Seventeen donors' levels were 0.19 eV from measured ones on average, but the six deeper than 0.1 eV were 0.4 off and the worst 1.7."}, "notes": ["Charges from +1 to −3 were calculated, in a supercell of 54 atoms whose images lie 10.9 Å apart. There, at one mean-value k-point, away from Γ, VASP relaxed 19 defect structures with PBEsol, and then, with r²SCAN+rVV10, the best at each charge that the defect held. A relaxation stops, often at its first step in the second functional, once it is predicted to gain under 4 meV more in the first or 8 meV in the second, and that gain is counted. One that runs out of steps may have up to 50 meV left. The size correction (after Kumagai and Oba) uses a static permittivity of 16 to 21 by axis.", "Only the nearest neighbours are listed, so longer bonds may be left out.", "The remaining notes are on the crystal's structure and ground state.", "The gap in r²SCAN+rVV10 is typically 20 to 30% too narrow, by our tests."], "caution": "Some of these results are doubtful; see the notes after them.", "values": {"host_band_gap_eV": 1.92, "stable_charges": [1, -1, -2], "further_charges_may_be_stable": true, "transition_levels": [{"charges": "+1/-1", "above_valence_band_eV": 1.52, "below_conduction_band_eV": 0.4}, {"charges": "-1/-2", "above_valence_band_eV": 1.66, "below_conduction_band_eV": 0.26}]}, "structure": {"cell": {"a": 14.012, "b": 10.871, "c": 7.07, "beta": 90.14}, "sites": [["Ba", "4e", 0, 0.0989, 0.25], ["Ba", "8f", 0.1225, 0.3705, 0.5438], ["In", "8f", 0.2037, 0.1224, 0.9158], ["P", "8f", 0.1162, 0.3253, 0.027], ["P", "8f", 0.1581, 0.0854, 0.568]], "relaxed_in": "r²SCAN+rVV10", "starting_structure": "a calculated one from the Materials Project"}, "ground_state": {"method": "r²SCAN+rVV10", "program": "our DFT code", "energy_above_hull_meV_per_atom": 0, "magnetic_order": "none"}, "notes_on_the_results": {"notes": ["VASP then ran DD-RSH-CAM on six of the defect's structures and on the perfect cell, with the atoms held. Those are the states that were stable in r²SCAN or might become so, and the hybrid hasn't tested any other charge. The valence-band top is the perfect cell's highest level, moved by r²SCAN's step from its k-point to the true top, and the gap of 1.9 eV is DD-RSH-CAM's by our DFT code. DD-RSH-CAM's share of exact exchange falls from 100% at short range to 12% at long range, which is the inverse of the crystal's electronic permittivity, and is half way between at 0.4 Å.", "As the Fermi level rises through the gap, the defect's charge goes from +1 to −1, then −2. (+1/−1) lies 1.52 eV above the valence-band top and 0.40 eV below the conduction-band bottom. It takes more than one electron at once, but there the charge 0 lies 0.04 eV higher, so near that a negative U isn't shown. (−1/−2) lies 1.66 eV above the valence-band top and 0.26 eV below the conduction-band bottom.", "Counting from the valence-band top, the study from r²SCAN+rVV10's energies, in HSE06's gap of 1.8 eV, has (+1/0) at 1.34 eV; (0/−1) at 1.39 eV; (−1/−2) at 1.48 eV. That puts (+1/0) 0.48 eV, (0/−1) 0.43 eV and (−1/−2) 0.34 eV below HSE06's conduction-band bottom. That study's energy at a charge of 0 isn't plain r²SCAN's, whose self-interaction tends to spread a carrier. The trapped electron's energy is taken from its orbital, as calculated in the same structure without that carrier. Not all of that study's levels are settled.", "At a charge of +1, it has 4 P at 2.52 to 2.57 Å, where In had 4 P at 2.57 to 2.64 Å. At a charge of −1, it has 3 P at 2.58 to 2.64 Å, where In had 4 P at 2.57 to 2.64 Å (of which 1 P is now 3.17 Å away). At a charge of −2, with one unpaired electron and 51% of the atoms' spin on one In, one Sn and one P, it has 3 P at 2.55 to 2.65 Å and 1 In at 2.96 Å, where In had 4 P at 2.57 to 2.64 Å (of which 1 P is now 3.88 Å away), and lies 0.6 Å off the site, and 2 P atoms have moved 1.0 to 1.1 Å off their sites.", "With self-interaction taken out, the study in r²SCAN traps an electron 0.48 eV from the conduction-band bottom, at a charge of 0. Methods can differ by half an eV or more on such a carrier, even on one structure.", "That near the conduction-band bottom, and at so high a charge, (−1/−2) may not lie in the gap at all, given the error of the correction for the cell's size.", "The remaining notes are on the crystal's structure and ground state.", "Learned potentials relaxed some other structures of this formula and put them higher, and DFT didn't calculate them, so one may still be lower."]}, "run_times": {"this_property": ["Our DFT code, r²SCAN DFPT permittivity and Born charges with their ground state (18 atoms, 48 k-points, further k-points of its own for the field's response): 3.0 min on 16 vCPUs (AMD EPYC).", "Our DFT code, RPA@r²SCAN dielectric matrix at one q-point with its ground state (18 atoms, 2 k-points, 2,246 empty bands, 100 eV screening cutoff): 99 s on 16 vCPUs (AMD EPYC).", "Our DFT code, DD-RSH-CAM single point (18 atoms, 36 k-points): 2.7 min on 32 vCPUs (Intel Xeon).", "Our DFT code, DD-RSH-CAM's screened stand-in single point with band energies (18 atoms, 36 k-points, bands at 3 k-points): 4.1 min on 32 vCPUs (Intel Xeon).", "Our DFT code, r²SCAN single point (18 atoms, 24 k-points): 9 s on 4 vCPUs (AMD EPYC).", "Our DFT code, r²SCAN single point (18 atoms, 90 k-points): 9 s on 16 vCPUs (AMD EPYC).", "Our DFT code, r²SCAN single point with band energies, 3 runs (18 atoms, 24 k-points): from 9 s (bands at 15 k-points) to 17 s (bands at 58 k-points) on 16 vCPUs (AMD EPYC), summing to 36 s.", "Our DFT code, HSE06 single point with band energies (18 atoms, 30 k-points, bands at 3 k-points): 4.6 min on 32 vCPUs (AMD EPYC).", "Our DFT code, r²SCAN single point with band energies (18 atoms, 36 k-points, bands at 4 k-points): 23 s on 4 vCPUs (AMD EPYC).", "Our DFT code, r²SCAN DFPT Γ-point phonons, permittivity and Born charges with their ground state (18 atoms, 30 k-points, further k-points of its own for the field's response): 2.4 min on 16 vCPUs (AMD EPYC).", "pydefect, finite-size charge corrections, 30 runs: 2 to 4 s each on 4 vCPUs, summing to 79 s.", "Its runs, timed or not, include those on the perfect crystal, and the semilocal search for the defect's structures."]}}